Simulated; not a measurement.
{"formula": "ZnWN2", "space_group": "P6_3/mmc", "property": "point defect", "of": {"defect": "C on N's site"}, "method": {"name": "HSE06 supercell at one k-point, with the atoms held where r²SCAN left them after a search in PBEsol, and corrected for its size", "program": "VASP 6.6.1, with our DFT code for the band gap and the permittivities, and pydefect 0.10.1 for the correction"}, "notes": ["Charges from +1 to −1 were calculated, in a supercell of 96 atoms whose images lie 10.1 Å apart. There, at one mean-value k-point, away from Γ, VASP relaxed eight defect structures with PBEsol, and then, with r²SCAN, the best at each charge that the defect held. A relaxation stops, often at its first step in the second functional, once it is predicted to gain under 4 meV more in the first or 8 meV in the second, and that gain is counted. One that runs out of steps may have up to 50 meV left. The size correction (after Kumagai and Oba) uses a static permittivity of 18 to 36 by axis.", "Only the nearest neighbours are listed, so longer bonds may be left out.", "A shallow level's depth isn't the hybrid's own, since the model takes its mass and permittivity from the study in r²SCAN."], "caution": "Some of these results are doubtful; see the notes after them.", "structure": {"cell": {"a": 2.904, "c": 10.768}, "sites": [["Zn", "2a", 0, 0, 0], ["W", "2c", "1/3", "2/3", 0.25], ["N", "4f", "1/3", "2/3", 0.6294]], "relaxed_in": "r²SCAN", "starting_structure": "a calculated one from the Open Quantum Materials Database"}, "values": {"host_band_gap_eV": 0.96, "stable_charges": [0, -1], "transition_levels": [{"charges": "0/-1", "above_valence_band_eV": 0.01, "below_conduction_band_eV": 0.95, "kind": "shallow acceptor"}]}, "ground_state": {"method": "r²SCAN", "program": "our DFT code", "energy_above_hull_meV_per_atom": 35, "magnetic_order": "none"}, "notes_on_the_results": {"notes": ["VASP then ran HSE06 on two of the defect's structures and on the perfect cell, with the atoms held. Those are the states that were stable in r²SCAN or might become so, and the hybrid hasn't tested any other charge. The valence-band top is the perfect cell's highest level, moved by r²SCAN's step from its k-point to the true top, and the gap of 1.0 eV is HSE06's by our DFT code. These values leave out spin–orbit coupling, which hardly changes the ground state's gap.", "As the Fermi level rises through the gap, the defect's charge goes from 0 to −1. (0/−1) is shallow: no deeper state of its hole was found, and a hydrogen-like model with a calculated band mass of 0.62 free-electron masses binds it by roughly 0.01 eV. No positive state was found to be stable in the gap.", "Counting from the valence-band top, the study from r²SCAN's energies, in the same gap, has (0/−1) shallow, about 0.01 eV from the valence-band top by a hydrogen-like model.", "At a charge of −1, it has 3 Zn at 2.10 Å and 3 W at 2.13 Å, where N had 3 W at 2.12 Å and 3 Zn at 2.18 Å.", "In HSE06 some of the charge is in a band at a charge of 0, so that state is left out.", "These further numbers aren't settled. A state at a charge of 0 isn't counted, since some of the charge is in a band. If it is counted, then by HSE06's own states, at 0 and −1, (0/−1) lies 0.02 eV inside the valence band. The energy of so spread a hole depends on the cell. At its one k-point, the perfect crystal's highest filled level lies 0.37 eV below the valence-band top, and the hole gains up to 0.14 eV by exchange with itself.", "The remaining notes are on the crystal's structure and ground state.", "Another structure of this formula, one built by analogy with a form of ZnMoN₂, in space group P6_3mc, lies 24 meV per atom below the crystal.", "In r²SCAN, a gap as narrow as this crystal's is often half the real one, or less."], "on_the_method": {"known_error": "Only two deep acceptors' levels were checked, which were 0.06 and 0.13 eV deeper than measured."}}, "run_times": {"this_property": ["Our DFT code, r²SCAN single point (8 atoms, 192 k-points): 8 s on 4 vCPUs (Intel Xeon Platinum 8375C).", "Our DFT code, HSE06 single point with band energies (8 atoms, 243 k-points, bands at 2 k-points): 37 s on 16 vCPUs (AMD EPYC).", "Our DFT code, HSE06 single point (8 atoms, 243 k-points): 33 s on 16 vCPUs (Intel Xeon).", "Our DFT code, r²SCAN single point with band energies (8 atoms, 300 k-points, bands at 4 k-points): 6 s on 4 vCPUs (AMD EPYC).", "Our DFT code, r²SCAN DFPT Γ-point phonons, permittivity and Born charges with their ground state (8 atoms, 243 k-points, further k-points of its own for the field's response): 15 s on 16 vCPUs (AMD EPYC).", "pydefect, finite-size charge corrections, 8 runs: 2 to 3 s each on 4 vCPUs, summing to 18 s.", "Its runs, timed or not, include those on the perfect crystal, and the semilocal search for the defect's structures."]}}